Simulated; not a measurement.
{"formula": "TlTe2O6", "space_group": "Fd-3m", "property": "plasma frequency and Fermi velocity", "method": {"name": "r²SCAN", "program": "The DFT code and BoltzTraP2 26.3.1", "known_error": "In our tests on 28 metals, its plasma frequencies missed the measured ones by 13% in the median and were mostly too high, most of all in the magnets Fe and FeSn, at 1.7 and 2.6 times the measured."}, "notes": ["BoltzTraP2 interpolated the bands from 195 irreducible k-points. The sums over the Fermi surface are at 300 K, without spin–orbit coupling. The plasma frequency is Drude's, unscreened. All electrons are taken to have one mean free path λ, which isn't calculated. Correlations that make electrons heavier are left out."], "caution": "Some of these results are doubtful; see the notes after them.", "values": {"plasma_frequency_eV": 1.4, "rms_fermi_velocity_1e5_m_per_s": 6.07, "resistivity_times_mean_free_path_1e-16_ohm_m2": 160}, "structure": {"origin_choice": 2, "cell": {"a": 10.394}, "sites": [["Tl", "8a", 0.125, 0.125, 0.125], ["Te", "16d", 0.5, 0.5, 0.5], ["O", "48f", 0.4317, 0.125, 0.125]], "relaxed_in": "r²SCAN", "starting_structure": "a calculated one from the Alexandria database"}, "ground_state": {"method": "r²SCAN", "program": "dft", "energy_above_hull_meV_per_atom": 24, "magnetic_order": "none"}, "notes_on_the_results": {"notes": ["On their own k-mesh, these sums have 0.032 states per eV and atom at the Fermi level.", "In this method it has few carriers, whose number rests on a slight overlap of the bands, so these figures are only rough.", "The remaining notes are on the crystal's structure and ground state.", "The crystal lies 24 meV per atom above another structure of this formula, one built by analogy with a form of KTe₂O₆, in space group C2/m.", "The ground state's bands, in r²SCAN, touch or overlap only slightly, and that functional can close a real gap."]}, "run_times": {"this_property": ["r²SCAN single point with band energies, 2 runs (18 atoms, 5×5×5 k-mesh): 12 s (bands at 20 k-points) and 16 s (bands at 35 k-points) on 4 vCPUs (Intel Xeon).", "r²SCAN single point with band energies, 5 runs (18 atoms, 5×5×5 k-mesh): from 11 s (bands at 195 k-points) to 28 s (bands at 320 k-points) on 16 vCPUs, summing to 96 s.", "BoltzTraP2, band interpolation and Boltzmann transport, 4 runs (18 atoms, 2 bands): from 2 s (195 irreducible k-points) to 3 s (73 irreducible k-points) on 4 vCPUs (AMD EPYC), summing to 11 s.", "Together these used 28 vCPU-minutes."]}}